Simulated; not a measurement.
{"series": "on β-Si₃N₄(0001) with 6.0 NH₂ and 6.0 NH per nm²: M(OiPr)₃ binds at N–H and loses OiPr as iPrOH", "what_changes": "the central atom M", "about": "These values are gathered from the members' own records, and the series may have further members that aren't given here. A pair of members is compared in the methods that have both. The methods disagree on it if two put it in opposite orders, each by more than any stated margin, and it's otherwise too close to tell if one is within that margin. Signs are counted likewise. A percentage is null where the mean size is within the margin. Agreement between methods doesn't show that they're right.", "quantities": [{"quantity": "the barrier from the lowest earlier minimum on the surface to the saddle, in eV", "methods_and_checks": ["Plane-wave PAW DFT on slabs in VASP 6.6.1, with no zero-point terms. A learned potential proposed the structures, r²SCAN+rVV10 converged them, and any other method is a single point on those. This sort of step missed our check against measurements. Against 4 measured apparent activation energies, of silanes with silica's OH and of water with Al–CH₃, with zero-point terms added, r²SCAN+rVV10 was off by 0.27 eV on average (31% of their mean size), and too low in 2. On the same structures the error was 0.26 eV (30%) in HSE06-D3(BJ), 0.28 eV (33%) in rev-vdW-DF2, 0.48 eV (56%) in RPBE. Of 5 differences over 0.3 eV between those cases, r²SCAN+rVV10 had the right sign in 3, and was off by 0.45 eV (55%) on average. One reference was measured in supercritical CO₂, and one is our slope through two measured rates. No barrier of a metal precursor, or on a nitride, was checked. As a rough test of energies, one molecule's ligand exchanges in r²SCAN+rVV10 released this share of a whole cycle's measured heat, which includes the film's condensation: 72% for Al₂O₃. These checks, and any counts of repeated searches, are from calculations in our DFT code, another code. On our DFT code's structures for 81 cases, VASP's barriers and energies differed from that code's by a mean 0.016 eV in r²SCAN+rVV10 (1.4% of their mean size), by 0.009 eV or less in HSE06-D3(BJ) and RPBE (under 1%), and by 0.031 eV in rev-vdW-DF2 (3%). In the 38 quickest of 64 cases that were repeated whole, r²SCAN+rVV10's values differed by a median 0.013 eV (1%). But three of those searches ended with another path or site, and had values up to fourfold, or 1.5 eV, apart. RPBE has no dispersion term, so can put a state that dispersion binds, as it does a large adsorbed molecule, far too high. The methods' agreement is therefore also counted without it. A value “on a cluster” is a hybrid's on the slab, corrected to the named method on a cluster that is cut from it, and so isn't independent of that hybrid's."], "members": [{"member": "Al (monomer)", "note": "Its own record lists a doubt. Its largest rise ends at a product far above its lowest.", "r²SCAN+rVV10": 1.16, "HSE06-D3(BJ)": 1.18, "rev-vdW-DF2": 1.1, "RPBE": 1.17, "ωB97M-V on a cluster": 1.27}, {"member": "B", "note": "Its own record lists a doubt.", "r²SCAN+rVV10": 1.42, "HSE06-D3(BJ)": 1.46, "rev-vdW-DF2": 1.39, "RPBE": 2.04, "ωB97M-V on a cluster": 1.51}], "agreement": {"margin": 0.03, "all methods but RPBE and ωB97M-V on a cluster": {"on_each_member's_sign": {"agree": 2, "disagree": 0}, "on_each_pair's_order": {"agree": 1, "disagree": 0}}, "all methods": {"on_each_member's_sign": {"agree": 2, "disagree": 0}, "on_each_pair's_order": {"agree": 1, "disagree": 0}}, "HSE06-D3(BJ) against r²SCAN+rVV10": {"on_each_member's_sign": {"agree": 2, "disagree": 0}, "on_each_pair's_order": {"agree": 1, "disagree": 0}, "mean_difference": 0.03, "mean_absolute_difference_as_percent_of_the_mean_size": 2.3, "mean_absolute_difference_in_changes_between_members_as_percent_of_their_mean_size": 7.7}, "rev-vdW-DF2 against r²SCAN+rVV10": {"on_each_member's_sign": {"agree": 2, "disagree": 0}, "on_each_pair's_order": {"agree": 1, "disagree": 0}, "mean_difference": -0.045, "mean_absolute_difference_as_percent_of_the_mean_size": 3.5, "mean_absolute_difference_in_changes_between_members_as_percent_of_their_mean_size": 11.5}, "RPBE against r²SCAN+rVV10": {"on_each_member's_sign": {"agree": 2, "disagree": 0}, "on_each_pair's_order": {"agree": 1, "disagree": 0}, "mean_difference": 0.315, "mean_absolute_difference_as_percent_of_the_mean_size": 24.4, "mean_absolute_difference_in_changes_between_members_as_percent_of_their_mean_size": 234.6}, "ωB97M-V on a cluster against r²SCAN+rVV10": {"on_each_member's_sign": {"agree": 2, "disagree": 0}, "on_each_pair's_order": {"agree": 1, "disagree": 0}, "mean_difference": 0.1, "mean_absolute_difference_as_percent_of_the_mean_size": 7.8, "mean_absolute_difference_in_changes_between_members_as_percent_of_their_mean_size": 7.7}}}, {"quantity": "the largest rise on the whole way from the reactants to the products, any desorption included, in eV", "methods_and_checks": ["Plane-wave PAW DFT on slabs in VASP 6.6.1, with no zero-point terms. A learned potential proposed the structures, r²SCAN+rVV10 converged them, and any other method is a single point on those. This sort of step missed our check against measurements. Against 4 measured apparent activation energies, of silanes with silica's OH and of water with Al–CH₃, with zero-point terms added, r²SCAN+rVV10 was off by 0.27 eV on average (31% of their mean size), and too low in 2. On the same structures the error was 0.26 eV (30%) in HSE06-D3(BJ), 0.28 eV (33%) in rev-vdW-DF2, 0.48 eV (56%) in RPBE. Of 5 differences over 0.3 eV between those cases, r²SCAN+rVV10 had the right sign in 3, and was off by 0.45 eV (55%) on average. One reference was measured in supercritical CO₂, and one is our slope through two measured rates. No barrier of a metal precursor, or on a nitride, was checked. As a rough test of energies, one molecule's ligand exchanges in r²SCAN+rVV10 released this share of a whole cycle's measured heat, which includes the film's condensation: 72% for Al₂O₃. These checks, and any counts of repeated searches, are from calculations in our DFT code, another code. On our DFT code's structures for 81 cases, VASP's barriers and energies differed from that code's by a mean 0.016 eV in r²SCAN+rVV10 (1.4% of their mean size), by 0.009 eV or less in HSE06-D3(BJ) and RPBE (under 1%), and by 0.031 eV in rev-vdW-DF2 (3%). In the 38 quickest of 64 cases that were repeated whole, r²SCAN+rVV10's values differed by a median 0.013 eV (1%). But three of those searches ended with another path or site, and had values up to fourfold, or 1.5 eV, apart. RPBE has no dispersion term, so can put a state that dispersion binds, as it does a large adsorbed molecule, far too high. The methods' agreement is therefore also counted without it. A value “on a cluster” is a hybrid's on the slab, corrected to the named method on a cluster that is cut from it, and so isn't independent of that hybrid's."], "members": [{"member": "Al (monomer)", "note": "Its own record lists a doubt. Its largest rise ends at a product far above its lowest.", "r²SCAN+rVV10": 2.35, "HSE06-D3(BJ)": 2.24, "rev-vdW-DF2": 2.14, "RPBE": 1.17, "ωB97M-V on a cluster": 2.27}, {"member": "B", "note": "Its own record lists a doubt.", "r²SCAN+rVV10": 1.42, "HSE06-D3(BJ)": 1.46, "rev-vdW-DF2": 1.39, "RPBE": 2.52, "ωB97M-V on a cluster": 1.51}], "agreement": {"margin": 0.03, "all methods but RPBE and ωB97M-V on a cluster": {"on_each_member's_sign": {"agree": 2, "disagree": 0}, "on_each_pair's_order": {"agree": 1, "disagree": 0}}, "all methods": {"on_each_member's_sign": {"agree": 2, "disagree": 0}, "on_each_pair's_order": {"agree": 0, "disagree": 1}}, "HSE06-D3(BJ) against r²SCAN+rVV10": {"on_each_member's_sign": {"agree": 2, "disagree": 0}, "on_each_pair's_order": {"agree": 1, "disagree": 0}, "mean_difference": -0.035, "mean_absolute_difference_as_percent_of_the_mean_size": 4.0, "mean_absolute_difference_in_changes_between_members_as_percent_of_their_mean_size": 16.1}, "rev-vdW-DF2 against r²SCAN+rVV10": {"on_each_member's_sign": {"agree": 2, "disagree": 0}, "on_each_pair's_order": {"agree": 1, "disagree": 0}, "mean_difference": -0.12, "mean_absolute_difference_as_percent_of_the_mean_size": 6.4, "mean_absolute_difference_in_changes_between_members_as_percent_of_their_mean_size": 19.4}, "RPBE against r²SCAN+rVV10": {"on_each_member's_sign": {"agree": 2, "disagree": 0}, "on_each_pair's_order": {"agree": 0, "disagree": 1}, "mean_difference": -0.04, "mean_absolute_difference_as_percent_of_the_mean_size": 60.5, "mean_absolute_difference_in_changes_between_members_as_percent_of_their_mean_size": 245.2}, "ωB97M-V on a cluster against r²SCAN+rVV10": {"on_each_member's_sign": {"agree": 2, "disagree": 0}, "on_each_pair's_order": {"agree": 1, "disagree": 0}, "mean_difference": 0.005, "mean_absolute_difference_as_percent_of_the_mean_size": 4.5, "mean_absolute_difference_in_changes_between_members_as_percent_of_their_mean_size": 18.3}}}, {"quantity": "the saddle's energy from the gas, in eV", "methods_and_checks": ["Plane-wave PAW DFT on slabs in VASP 6.6.1, with no zero-point terms. A learned potential proposed the structures, r²SCAN+rVV10 converged them, and any other method is a single point on those. This sort of step missed our check against measurements. Against 4 measured apparent activation energies, of silanes with silica's OH and of water with Al–CH₃, with zero-point terms added, r²SCAN+rVV10 was off by 0.27 eV on average (31% of their mean size), and too low in 2. On the same structures the error was 0.26 eV (30%) in HSE06-D3(BJ), 0.28 eV (33%) in rev-vdW-DF2, 0.48 eV (56%) in RPBE. Of 5 differences over 0.3 eV between those cases, r²SCAN+rVV10 had the right sign in 3, and was off by 0.45 eV (55%) on average. One reference was measured in supercritical CO₂, and one is our slope through two measured rates. No barrier of a metal precursor, or on a nitride, was checked. As a rough test of energies, one molecule's ligand exchanges in r²SCAN+rVV10 released this share of a whole cycle's measured heat, which includes the film's condensation: 72% for Al₂O₃. These checks, and any counts of repeated searches, are from calculations in our DFT code, another code. On our DFT code's structures for 81 cases, VASP's barriers and energies differed from that code's by a mean 0.016 eV in r²SCAN+rVV10 (1.4% of their mean size), by 0.009 eV or less in HSE06-D3(BJ) and RPBE (under 1%), and by 0.031 eV in rev-vdW-DF2 (3%). In the 38 quickest of 64 cases that were repeated whole, r²SCAN+rVV10's values differed by a median 0.013 eV (1%). But three of those searches ended with another path or site, and had values up to fourfold, or 1.5 eV, apart. RPBE has no dispersion term, so can put a state that dispersion binds, as it does a large adsorbed molecule, far too high. The methods' agreement is therefore also counted without it. A value “on a cluster” is a hybrid's on the slab, corrected to the named method on a cluster that is cut from it, and so isn't independent of that hybrid's."], "members": [{"member": "Al (monomer)", "note": "Its own record lists a doubt. Its largest rise ends at a product far above its lowest.", "r²SCAN+rVV10": -1.22, "HSE06-D3(BJ)": -1.23, "rev-vdW-DF2": -1.04, "RPBE": 0.61, "ωB97M-V on a cluster": -1.12}, {"member": "B", "note": "Its own record lists a doubt.", "r²SCAN+rVV10": 0.62, "HSE06-D3(BJ)": 0.64, "rev-vdW-DF2": 0.68, "RPBE": 2.52, "ωB97M-V on a cluster": 0.7}], "agreement": {"margin": 0.03, "all methods but RPBE and ωB97M-V on a cluster": {"on_each_member's_sign": {"agree": 2, "disagree": 0}, "on_each_pair's_order": {"agree": 1, "disagree": 0}}, "all methods": {"on_each_member's_sign": {"agree": 1, "disagree": 1}, "on_each_pair's_order": {"agree": 1, "disagree": 0}}, "HSE06-D3(BJ) against r²SCAN+rVV10": {"on_each_member's_sign": {"agree": 2, "disagree": 0}, "on_each_pair's_order": {"agree": 1, "disagree": 0}, "mean_difference": 0.005, "mean_absolute_difference_as_percent_of_the_mean_size": 1.6, "mean_absolute_difference_in_changes_between_members_as_percent_of_their_mean_size": 1.6}, "rev-vdW-DF2 against r²SCAN+rVV10": {"on_each_member's_sign": {"agree": 2, "disagree": 0}, "on_each_pair's_order": {"agree": 1, "disagree": 0}, "mean_difference": 0.12, "mean_absolute_difference_as_percent_of_the_mean_size": 13.0, "mean_absolute_difference_in_changes_between_members_as_percent_of_their_mean_size": 6.5}, "RPBE against r²SCAN+rVV10": {"on_each_member's_sign": {"agree": 1, "disagree": 1}, "on_each_pair's_order": {"agree": 1, "disagree": 0}, "mean_difference": 1.86, "mean_absolute_difference_as_percent_of_the_mean_size": 202.7, "mean_absolute_difference_in_changes_between_members_as_percent_of_their_mean_size": 3.8}, "ωB97M-V on a cluster against r²SCAN+rVV10": {"on_each_member's_sign": {"agree": 2, "disagree": 0}, "on_each_pair's_order": {"agree": 1, "disagree": 0}, "mean_difference": 0.09, "mean_absolute_difference_as_percent_of_the_mean_size": 9.8, "mean_absolute_difference_in_changes_between_members_as_percent_of_their_mean_size": 1.1}}}, {"quantity": "the adsorption energy, in eV", "methods_and_checks": ["Plane-wave PAW DFT on slabs in VASP 6.6.1, with no zero-point terms. A learned potential proposed the structures, r²SCAN+rVV10 converged them, and any other method is a single point on those. This sort of step missed our check against measurements. Against 4 measured apparent activation energies, of silanes with silica's OH and of water with Al–CH₃, with zero-point terms added, r²SCAN+rVV10 was off by 0.27 eV on average (31% of their mean size), and too low in 2. On the same structures the error was 0.26 eV (30%) in HSE06-D3(BJ), 0.28 eV (33%) in rev-vdW-DF2, 0.48 eV (56%) in RPBE. Of 5 differences over 0.3 eV between those cases, r²SCAN+rVV10 had the right sign in 3, and was off by 0.45 eV (55%) on average. One reference was measured in supercritical CO₂, and one is our slope through two measured rates. No barrier of a metal precursor, or on a nitride, was checked. As a rough test of energies, one molecule's ligand exchanges in r²SCAN+rVV10 released this share of a whole cycle's measured heat, which includes the film's condensation: 72% for Al₂O₃. These checks, and any counts of repeated searches, are from calculations in our DFT code, another code. On our DFT code's structures for 81 cases, VASP's barriers and energies differed from that code's by a mean 0.016 eV in r²SCAN+rVV10 (1.4% of their mean size), by 0.009 eV or less in HSE06-D3(BJ) and RPBE (under 1%), and by 0.031 eV in rev-vdW-DF2 (3%). In the 38 quickest of 64 cases that were repeated whole, r²SCAN+rVV10's values differed by a median 0.013 eV (1%). But three of those searches ended with another path or site, and had values up to fourfold, or 1.5 eV, apart. RPBE has no dispersion term, so can put a state that dispersion binds, as it does a large adsorbed molecule, far too high. The methods' agreement is therefore also counted without it. A value “on a cluster” is a hybrid's on the slab, corrected to the named method on a cluster that is cut from it, and so isn't independent of that hybrid's."], "members": [{"member": "Al (monomer)", "note": "Its own record lists a doubt. Its largest rise ends at a product far above its lowest.", "r²SCAN+rVV10": -2.38, "HSE06-D3(BJ)": -2.42, "rev-vdW-DF2": -2.13, "RPBE": -0.56, "ωB97M-V on a cluster": -2.4}, {"member": "B", "note": "Its own record lists a doubt.", "r²SCAN+rVV10": -0.8, "HSE06-D3(BJ)": -0.82, "rev-vdW-DF2": -0.71, "RPBE": 0.48, "ωB97M-V on a cluster": -0.81}], "agreement": {"margin": 0.03, "all methods but RPBE and ωB97M-V on a cluster": {"on_each_member's_sign": {"agree": 2, "disagree": 0}, "on_each_pair's_order": {"agree": 1, "disagree": 0}}, "all methods": {"on_each_member's_sign": {"agree": 1, "disagree": 1}, "on_each_pair's_order": {"agree": 1, "disagree": 0}}, "HSE06-D3(BJ) against r²SCAN+rVV10": {"on_each_member's_sign": {"agree": 2, "disagree": 0}, "on_each_pair's_order": {"agree": 1, "disagree": 0}, "mean_difference": -0.03, "mean_absolute_difference_as_percent_of_the_mean_size": 1.9, "mean_absolute_difference_in_changes_between_members_as_percent_of_their_mean_size": 1.3}, "rev-vdW-DF2 against r²SCAN+rVV10": {"on_each_member's_sign": {"agree": 2, "disagree": 0}, "on_each_pair's_order": {"agree": 1, "disagree": 0}, "mean_difference": 0.17, "mean_absolute_difference_as_percent_of_the_mean_size": 10.7, "mean_absolute_difference_in_changes_between_members_as_percent_of_their_mean_size": 10.1}, "RPBE against r²SCAN+rVV10": {"on_each_member's_sign": {"agree": 1, "disagree": 1}, "on_each_pair's_order": {"agree": 1, "disagree": 0}, "mean_difference": 1.55, "mean_absolute_difference_as_percent_of_the_mean_size": 97.5, "mean_absolute_difference_in_changes_between_members_as_percent_of_their_mean_size": 34.2}, "ωB97M-V on a cluster against r²SCAN+rVV10": {"on_each_member's_sign": {"agree": 2, "disagree": 0}, "on_each_pair's_order": {"agree": 1, "disagree": 0}, "mean_difference": -0.015, "mean_absolute_difference_as_percent_of_the_mean_size": 0.9, "mean_absolute_difference_in_changes_between_members_as_percent_of_their_mean_size": 0.6}}}, {"quantity": "the reaction energy, in eV", "methods_and_checks": ["Plane-wave PAW DFT on slabs in VASP 6.6.1, with no zero-point terms. A learned potential proposed the structures, r²SCAN+rVV10 converged them, and any other method is a single point on those. This sort of step missed our check against measurements. Against 4 measured apparent activation energies, of silanes with silica's OH and of water with Al–CH₃, with zero-point terms added, r²SCAN+rVV10 was off by 0.27 eV on average (31% of their mean size), and too low in 2. On the same structures the error was 0.26 eV (30%) in HSE06-D3(BJ), 0.28 eV (33%) in rev-vdW-DF2, 0.48 eV (56%) in RPBE. Of 5 differences over 0.3 eV between those cases, r²SCAN+rVV10 had the right sign in 3, and was off by 0.45 eV (55%) on average. One reference was measured in supercritical CO₂, and one is our slope through two measured rates. No barrier of a metal precursor, or on a nitride, was checked. As a rough test of energies, one molecule's ligand exchanges in r²SCAN+rVV10 released this share of a whole cycle's measured heat, which includes the film's condensation: 72% for Al₂O₃. These checks, and any counts of repeated searches, are from calculations in our DFT code, another code. On our DFT code's structures for 81 cases, VASP's barriers and energies differed from that code's by a mean 0.016 eV in r²SCAN+rVV10 (1.4% of their mean size), by 0.009 eV or less in HSE06-D3(BJ) and RPBE (under 1%), and by 0.031 eV in rev-vdW-DF2 (3%). In the 38 quickest of 64 cases that were repeated whole, r²SCAN+rVV10's values differed by a median 0.013 eV (1%). But three of those searches ended with another path or site, and had values up to fourfold, or 1.5 eV, apart. RPBE has no dispersion term, so can put a state that dispersion binds, as it does a large adsorbed molecule, far too high. The methods' agreement is therefore also counted without it. A value “on a cluster” is a hybrid's on the slab, corrected to the named method on a cluster that is cut from it, and so isn't independent of that hybrid's."], "members": [{"member": "Al (monomer)", "note": "Its own record lists a doubt. Its largest rise ends at a product far above its lowest.", "r²SCAN+rVV10": -1.23, "HSE06-D3(BJ)": -1.34, "rev-vdW-DF2": -1.07, "RPBE": 0.36}, {"member": "B", "note": "Its own record lists a doubt.", "r²SCAN+rVV10": -0.06, "HSE06-D3(BJ)": -0.16, "rev-vdW-DF2": -0.03, "RPBE": 0.62, "ωB97M-V on a cluster": -0.1}], "agreement": {"margin": 0.03, "all methods but RPBE and ωB97M-V on a cluster": {"on_each_member's_sign": {"agree": 1, "disagree": 0, "too_close_to_tell": 1}, "on_each_pair's_order": {"agree": 1, "disagree": 0}}, "all methods": {"on_each_member's_sign": {"agree": 0, "disagree": 2}, "on_each_pair's_order": {"agree": 1, "disagree": 0}}, "HSE06-D3(BJ) against r²SCAN+rVV10": {"on_each_member's_sign": {"agree": 2, "disagree": 0}, "on_each_pair's_order": {"agree": 1, "disagree": 0}, "mean_difference": -0.105, "mean_absolute_difference_as_percent_of_the_mean_size": 16.3, "mean_absolute_difference_in_changes_between_members_as_percent_of_their_mean_size": 0.9}, "rev-vdW-DF2 against r²SCAN+rVV10": {"on_each_member's_sign": {"agree": 1, "disagree": 0, "too_close_to_tell": 1}, "on_each_pair's_order": {"agree": 1, "disagree": 0}, "mean_difference": 0.095, "mean_absolute_difference_as_percent_of_the_mean_size": 14.7, "mean_absolute_difference_in_changes_between_members_as_percent_of_their_mean_size": 11.1}, "RPBE against r²SCAN+rVV10": {"on_each_member's_sign": {"agree": 0, "disagree": 2}, "on_each_pair's_order": {"agree": 1, "disagree": 0}, "mean_difference": 1.13, "mean_absolute_difference_as_percent_of_the_mean_size": 176.0, "mean_absolute_difference_in_changes_between_members_as_percent_of_their_mean_size": 77.8}}}]}